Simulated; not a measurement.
{"formula": "Sc2S3", "space_group": "Fddd", "property": "barrier to an ion's migration", "of": {"ion": "S", "charge": -2, "mechanism": "vacancy", "path": "the easiest that leads in all three directions"}, "method": {"name": "r²SCAN in a supercell, on paths from nudged elastic bands in the learned potential PET-MAD", "program": "The DFT code, with UPET 0.3.1 and ASE 3.30 for the paths", "known_error": "For doubly charged ions in crystals without moments we have compared only four barriers with measurements, which plain r²SCAN missed by 0.1 to 0.3 eV, three of them too low."}, "notes": ["The barrier is the least energy, above the lowest form of one isolated vacancy, at which the hops that were found join into one network in three directions. The energy to make the vacancy, its binding to other defects, and zero-point motion are left out.", "The supercell has 60 atoms and repeats every 10.4 Å, with the crystal's lattice held. The vacancy is made by removing S²⁻, against a uniform background charge, so no polaron goes with it.", "The limiting hop is that of DFT's path, and needn't be the one that sets the potential's own barrier.", "An element's sites are numbered in the order in which the structure lists them.", "Fixed settings of the search for hops, unless a run says otherwise: BFGS relaxes the defect's forms to 0.015 eV/Å or for 150 steps, whichever comes first. A band starts with 5 to 9 images between its ends, and has springs of 1 eV/Å² and the improved tangent. FIRE moves it to 0.3 eV/Å or for 25 steps, and then, with its top image climbing and looser limits for the others, to 0.04 eV/Å or for 80 steps. A band that passes a resting place is split there. A top image that hasn't settled is then moved on its own, by BFGS. A hop is given up if its ends relax to other places, if over 0.12 eV/Å is left on its top image, or if an atom jumps over 2.2 Å between images. In a larger cell BFGS relaxes each form and saddle to 0.01 eV/Å or for 110 steps, with a saddle kept from moving along its band. Any band still running 120 minutes into the search is stopped, and so is any relaxation at 180 minutes.", "Fixed settings of DFT's correction of a hop: it takes up to 10 quasi-Newton steps, which start from the potential's force constants and move no atom over 0.2 Å. They end once the next is predicted to change the energy by under 0.02 eV, or 0.06 after the last that is allowed, and that change is added. A saddle whose first forces reach 0.15 eV/Å (rms) is also tested by a step off it, if any step is left.", "The remaining notes are on the crystal's structure and ground state.", "The gap in r²SCAN is typically 20 to 30% too narrow, by our tests."], "caution": "Some of these results are doubtful; see the notes after them.", "structure": {"origin_choice": 2, "cell": {"a": 7.414, "b": 10.418, "c": 22.121}, "sites": [["Sc", "16g", 0.125, 0.125, 0.0414], ["Sc", "16g", 0.125, 0.125, 0.3775], ["S", "16e", 0.3654, 0.125, 0.125], ["S", "32h", 0.1166, 0.3702, 0.2056]], "relaxed_in": "r²SCAN", "starting_structure": "a calculated one from the Materials Project"}, "values": {"barrier_in_all_three_directions_eV": 1.99, "hops_calculated_in_DFT": [{"between": "S2 and S2", "length_Å": 3.57, "direction": "along c", "saddle_above_the_lowest_form_eV": 1.63}, {"between": "S1 and S2", "length_Å": 3.56, "saddle_above_the_lowest_form_eV": 1.65}, {"between": "S1 and S2", "length_Å": 3.62, "saddle_above_the_lowest_form_eV": 1.8}, {"between": "S1 and S2", "length_Å": 3.75, "direction": "along c", "saddle_above_the_lowest_form_eV": 1.99}, {"between": "S2 and S2", "length_Å": 3.62, "saddle_above_the_lowest_form_eV": 2.09}, {"between": "S2 and S2", "length_Å": 3.75, "saddle_above_the_lowest_form_eV": 2.23}], "energy_above_the_lowest_form_eV": {"S1": 0.0, "S2": 0.21}, "neighbours_of_the_moving_ion": {"at_the_limiting_saddle": "2 Sc at 2.37 to 2.73 Å, 1 more Sc at 2.92 Å and 4 S at 3.06 to 3.52 Å", "nearest_other_atom_there": "Sc at 3.56 Å", "nearest_Sc_there_had_they_not_moved": "2.08 to 2.89 Å", "nearest_Sc_when_it_is_on_its_lattice_site": "4 at 2.56 to 2.61 Å"}, "by_the_learned_potential_alone": {"barrier_in_all_three_directions_without_size_correction_eV": 1.98, "energies_along_the_limiting_hop_without_size_correction_eV": [0.0, 0.45, 1.26, 1.84, 2.02, 1.76, 1.2, 0.51, 0.13], "limiting_hop_bows_by_Å": 0.4}}, "ground_state": {"method": "r²SCAN", "program": "dft", "energy_above_hull_meV_per_atom": 0, "magnetic_order": "none"}, "notes_on_the_results": {"notes": ["The potential's own values and the neighbours at the saddle come from structures that the learned potential PET-MAD relaxed and DFT didn't. The potential was trained on r²SCAN, and has no notion of charge.", "As the potential relaxes it in this supercell, without DFT, the vacancy is lowest at S1. It is 0.13 eV higher at S2.", "For the lowest vacancy, the limiting saddle, the other form and the other saddles, DFT's energy is that of a structure which the potential relaxed and DFT didn't, since DFT's forces on it were already small.", "The barrier isn't corrected for the strain between the defect and its periodic copies, which is often worth 0.1 eV. The potential's correction, from a cell of 240 atoms (18.8 Å), wasn't applied, since its energies, on structures that it relaxed and DFT didn't, shift there against each other by up to 0.22 eV, which for an anion's vacancy may come from a change of its charge in the potential, and not from strain. By a sum over point charges, the charge's interaction with its copies makes the barrier too high by about 0.6 eV divided by the static permittivity, which wasn't calculated.", "On the potential's vacancy and saddle, r²SCAN found forces of 0.06 eV/Å (rms), so small that the energy to be gained by relaxing was only estimated.", "The easiest path, which crosses the crystal in the ab plane, takes 1.67 eV, by a calculation that rests partly on structures which only the potential relaxed.", "In the supercell the potential has 1.65 eV for the saddle that limits its own easiest path, and on the same structures, with no atom moved, a second potential, PET-OMat, has 1.51 eV.", "The search follows a limited number of forms and hops, and can miss a lower path. Of 17 candidate hops, 9 were followed to a saddle."]}, "run_times": {"this_property": ["The learned potential PET-MAD, relaxations and nudged elastic bands for a vacancy's hops (59 atoms, at least 9 paths, minima and saddles relaxed again with 239 atoms): 3.2 min on 16 vCPUs (Intel Xeon).", "The learned potential PET-MAD, finite-difference Hessian to precondition DFT's steps, 8 runs (59 atoms): 35 to 57 s each on 4 vCPUs (AMD EPYC), summing to 5.8 min.", "r²SCAN single point, 8 runs (59 atoms, 1 k-point, charged cell): 15 to 21 s each on 4 vCPUs (AMD EPYC), summing to 2.5 min.", "Together these used 84 vCPU-minutes."]}}